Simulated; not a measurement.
{"formula": "LaPt", "space_group": "Cmcm", "property": "relaxed structure and ground state", "method": {"name": "r²SCAN+D3", "program": "dft", "in_general": "The crystal is relaxed with density functional theory in a plane-wave PAW code, using r²SCAN+D3, with spin. That is r²SCAN, a meta-GGA functional, with the D3(BJ) correction for dispersion forces. DFT starts from a learned potential's guess (PET-MAD or PET-OMat) where that lies near the starting structure, and from the starting structure too where the guess goes far. A few collinear magnetic orders are tried wherever a moment survives, and the relaxation keeps the starting symmetry unless such an order lowers it. All this is at 0 K, for perfectly ordered crystals, without zero-point energy, spin–orbit coupling or a Hubbard U. D3 adds an attraction between pairs of atoms, whose strength goes by their elements and their numbers of neighbours. It is used with Becke–Johnson damping and without its three-body term. D4 has one, but its pair terms differ too, since they depend on charges and have other fitted numbers. In the binding between layers, chains or molecules, that difference outweighed the triples in about half of 38 crystals that we compared. For some elements the pairs' strength can change abruptly with the number of neighbours, which put steps of up to 75 meV per atom in the energies of their measured crystals as we scaled the cells. Such steps turned up with Cr, Mn, Fe, Co, Ni, Ge, Mo, Tc, Ru, Pd, In, Sn, W, Re, Tl and Pb, though seldom with some of them."}, "structure": {"cell": {"a": 3.96, "b": 11.101, "c": 4.52}, "sites": [["La", "4c", 0, 0.1355, 0.25], ["Pt", "4c", 0, 0.4081, 0.25]], "relaxed_in": "r²SCAN+D3", "starting_structure": "a calculated one from the Materials Project", "before_relaxation": {"space_group": "Cmcm", "cell": {"a": 3.985, "b": 11.166, "c": 4.546}, "sites": [["La", "4c", 0, 0.1356, 0.25], ["Pt", "4c", 0, 0.4088, 0.25]]}}, "values": {"volume_Å3_per_atom": 24.84, "density_g_per_cm3": 11.17, "formation_energy_eV_per_atom": -1.247, "band_gap_eV": 0.0, "magnetic_order": "none"}, "notes_on_the_results": {"notes": ["Relaxed LaPt: space group Cmcm, 4 atoms in the primitive cell, 24.84 Å³ per atom, 11.17 g/cm³", "Neighbours: La has 7 Pt (1 at 3.03, 4 at 3.04 and 2 at 3.21 Å) and 8 La (2 at 3.76, 4 at 3.94 and 2 at 3.96 Å). Pt has 7 La (1 at 3.03, 4 at 3.04 and 2 at 3.21 Å) and 2 Pt at 3.05 Å.", "Formation energy: −1.247 eV per atom, from double hcp La (space group P6_3/mmc) and fcc Pt (space group Fm-3m).", "Magnetism: no moments. No lower state came from starting with parallel or opposed spins.", "Band gap (r²SCAN+D3): none, so it is a metal. The density of states at the Fermi level, averaged over about 0.1 eV, is 0.74 per eV per atom."]}, "run_times": {"this_calculation": ["r²SCAN+D3 single point, 9 runs: from 5 s (4 atoms, 100 k-points, spin-polarised) to 14 s (8 atoms, 160 k-points, spin-polarised, light settings) on 4 vCPUs (AMD EPYC), summing to 74 s.", "r²SCAN+D3 single point, 2 runs (8 atoms, 192 k-points, spin-polarised, light settings): 11 s each on 16 vCPUs (AMD EPYC).", "r²SCAN+D3 relaxation (4 atoms, 420 k-points, 5 steps): 11 s on 4 vCPUs (AMD EPYC).", "r²SCAN+D3 relaxation (4 atoms, 2,112 k-points, 6 steps): 14 s on 16 vCPUs (AMD EPYC).", "r²SCAN+D3 single point with band energies (4 atoms, 480 k-points, bands at 358 k-points): 12 s on 4 vCPUs (AMD EPYC).", "s-dftd3, D3 dispersion energies at several volumes (4 atoms): 1 s on 4 vCPUs (Intel Xeon).", "Together these used 16 vCPU-minutes."]}}